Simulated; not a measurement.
{"formula": "Na3CrV2Se6", "space_group": "C2/m", "property": "magnetic ground state among collinear orders", "method": {"name": "r²SCAN", "program": "dft", "known_error": "On insulators without a U in our tests, it told rightly whether a magnet has a net moment or is an antiferromagnet in 124 of 135, missed measured ordered moments by 0.4 μB on average, and gave an order to 9 of 22 that really have none. Its competing phases and elements may have used any of our builds. Put on one zero, their energies agreed within 0.13 meV per atom in nine of ten, but about one magnetic run in fifty ended in another state."}, "notes": ["The moments are spins alone, and a site's is that within a sphere whose radius is about 0.4 of its atom's shortest bond.", "A label such as Se1 counts that element's sites, in the structure's order."], "caution": "Some of these results are doubtful; see the notes after them.", "structure": {"cell": {"a": 6.539, "b": 11.224, "c": 7.171, "beta": 107.68}, "sites": [["Na", "2a", 0, 0, 0], ["Na", "4g", 0, 0.3306, 0], ["Cr", "2d", 0, 0.5, 0.5], ["V", "4h", 0, 0.1624, 0.5], ["Se", "4i", 0.2412, 0, 0.7088], ["Se", "8j", 0.2317, 0.334, 0.7052]], "relaxed_in": "r²SCAN", "starting_structure": "a calculated one from the Alexandria database"}, "values": {"magnetic_order": "ferromagnetic", "kind_of_order_is_decided_in_this_method": false, "net_moment_μB_per_formula_unit": 7.0, "magnetisation_T": 0.33, "site_moments_μB": {"Cr": 2.99, "V": 1.89, "Se1": -0.09, "Se2": -0.08}, "list_of_orders": [{"order": "parallel spins", "energy_meV_per_magnetic_atom": 0}, {"order": "spins opposed in none of the V–V pairs at 3.65 Å, none of the Cr–V pairs at 3.74 Å, none at 3.79 Å and all at 7.15 Å", "energy_meV_per_magnetic_atom": 0.9}, {"order": "spins opposed in none of the V–V pairs at 3.65 Å, none of the Cr–V pairs at 3.74 Å, all at 3.79 Å and none at 7.15 Å", "energy_meV_per_magnetic_atom": 17.4}, {"order": "Cr opposed to V (spins opposed in none of the V–V pairs at 3.65 Å, all of the Cr–V pairs at 3.74 Å, all at 3.79 Å and all at 7.15 Å)", "energy_meV_per_magnetic_atom": 24}, {"order": "spins opposed in all of the V–V pairs at 3.65 Å, half of the Cr–V pairs at 3.74 Å, none at 3.79 Å and half at 7.15 Å", "energy_meV_per_magnetic_atom": 26}]}, "ground_state": {"method": "r²SCAN", "program": "dft", "energy_above_hull_meV_per_atom": 3}, "notes_on_the_results": {"notes": ["By their coarse meshes of k-points, the list's energies can be several meV off.", "The magnetic order is undecided, since the lowest states are too close to rank with confidence. One of them has opposed spins and no net moment, and the values are for another.", "This is the lowest state found from 15 collinear starts. The list's distances and energies, per Cr or V atom, are from rougher runs with fewer k-points, on the structure relaxed from parallel spins. With the full k-points, and relaxed only where that promised a gain, the best other state lies 0.9 meV per Cr or V atom higher. The list leaves out further states, from +17.7 up.", "Calculated moments can open a gap as narrow as this crystal's in one that is really a metal, as r²SCAN's do in TaSe₂, though a real gap may also be wider."]}}